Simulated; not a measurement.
{"reaction": "[ScF₂(H₂O)₄]⁺ + F⁻ ⇌ [ScF₃(H₂O)₃] + H₂O", "what": "Binding of F⁻, to give Sc(III) with 3 × fluoride, at a net charge of 0", "ligand": {"name": "fluoride", "as_a_neutral_molecule": "HF", "SMILES_without_its_movable_protons,_and_with_its_donors_numbered": "[F-:1]"}, "about": "An equilibrium in water at 25 °C and infinite dilution, of the sort that decides what wet etches, cleans and polishes dissolve and keep in solution. A complex here has one central atom, and is given in its lowest form found, with whatever number of bound waters that has. Ions and ligands are crossed to fill series, so many of these species would really precipitate, polymerise or react further, or form too slowly to be seen, and none of that is considered.", "series": ["Binding of F⁻, to give M(III) with 3 × fluoride, at a net charge of 0", "Binding of L, with a charge of −1, to give Sc(III) with 3 × L, at a net charge of 0", "Binding of F⁻, to give Sc(III) with n × fluoride, at a net charge of +3 − n"], "method": {"solvent": "There are two models of the water, both inside a continuum. The fuller one gives each solute 12 explicit outer waters, beyond any that are bound to its centre. The other has no outer waters. The continuum has no hydrogen bonds, and hydrates small or highly charged ions too weakly, so without outer waters a reaction that neutralises charge is often too favourable by many powers of ten.", "structures": "The learned potential OrbMol-v2, with a cheap continuum and corrections from DFT, searched the number of bound waters, the donors, the protons' places, the shape and the conformation. The lowest forms were then relaxed in B3LYP-D4 by PySCF, in C-PCM water with SMD's radii, with def2-SVP on H to F, def2-TZVP on heavier atoms (less the main groups' f functions), and diffuse functions on N, chalcogens and halogens. They were ranked by their free energy in ωB97M-V, the main method, less 8 kJ/mol for each bound water, which is our estimate of its gain from outer waters. The lowest was given outer waters, as were any close second and any likely form with one or two more bound waters, which may last only among outer ones. The lowest of those was then taken, by that method and the potential's vibrations, or by DFT's own where those were in doubt. It's used in every method. The model with no outer waters uses the form from which that cluster was begun, which needn't be its own lowest. Except under its clusters, a species is described below as it is with no outer waters.", "outer_waters": "The learned potential searched about 250 arrangements of the outer waters on that form, and B3LYP-D4 relaxed the whole of the likeliest cluster in which the solute keeps its protons and ligands. Its vibrations are from one-sided differences of DFT's forces, less the potential's estimate of their anharmonic error. A solute X has the chemical potential of X(H₂O)₁₂, less that of (H₂O)₁₂ at a twelfth of the liquid's concentration. One minimum so stands for the liquid's many arrangements. Bound waters may come off as it relaxes, which leaves more than 12 outer ones, and those further ones are subtracted at water's own chemical potential. The solute's conformation isn't searched again among the waters, so it may keep an inner hydrogen bond that they would really open. A free ligand, or an ion with only water's ligands, usually has the mean of two or three independent searches. Any CCSD(T) value with outer waters is ωB97M-V's, plus what CCSD(T) changes in the reaction without them, in which each proton is for this counted as H₃O⁺ less H₂O. There is none if a species has another form among the waters.", "free_energies": "All methods share the terms for nuclear motion: a rigid rotor with B3LYP-D4's unscaled harmonic vibrations, from differences of its forces, with Grimme's free-rotor entropy for modes under about 100 cm⁻¹. Small imaginary wavenumbers, which waters' nearly free turns often give, count as real. The terms include the spin's multiplicity and the symmetry number, which for a complex and its clusters is that of its donors on the nearest ideal polyhedron, halved if it's chiral and its ligand isn't. A linear complex has the whole molecule's, if that is larger. Other forms, conformers and orbital degeneracy aren't counted. Solutes are at 1 mol/L, and water is the pure liquid.", "energies": "Final energies are single points by PySCF, in the def2-TZVPD basis with density fitting, in SMD's continuum of water at 25 °C, with SMD18's radii for Br and I and at least 2 Å for each metal. Elements past Kr have def2's scalar-relativistic core potentials, and there is no other relativity, no spin–orbit coupling and no counterpoise correction. The second continuum is C-PCM, with 1.2 times the van der Waals radii (1.32 Å for H, and at least 2.4 Å for metals) and no surface tensions. The values in a vacuum are on the same structures. There most ions with two or more negative charges don't bind their last electrons, which only the basis holds in. CCSD(T) is a composite estimate of its basis limit in a vacuum, with ωB97M-V's solvation energy added: Hartree–Fock in quadruple zeta, MP2's correlation extrapolated from triple and quadruple zeta (both by PySCF), and Psi4's DLPNO-CCSD(T) less its local MP2 in triple zeta, with its normal cut-offs, but for a tight one on pairs and looser ones on triples. The bases are jun-cc-pV(n+d)Z for H, B to F and Al to Cl, cc-pwCVnZ for the d block, and aug-cc-pwCVnZ less its highest diffuse shell for the heavier p block, with core potentials from Cu on. The d block's outer cores and the heavier p block's d shells are correlated, and other cores are frozen. On 14 small reactions of ours, the local approximation was 0.014 eV (0.6% of their mean size) from canonical CCSD(T) on average, and at most 0.04 eV (3%), and bound every complex a little too weakly.", "water": "With outer waters, a water molecule's chemical potential is the step from (H₂O)₁₂ to (H₂O)₁₃, by the means of about 16 searches of each. Without them, it's that of one molecule in the continuum, at 55.34 mol/L.", "properties": "Charges, spins and Wiberg's bond orders are of ωB97M-V's orbitals in SMD, in intrinsic atomic orbitals that are built on the free atoms' Hartree–Fock orbitals. The frontier levels are that calculation's too, where the lowest empty one is often a diffuse state, and the dipole is about the centre of mass.", "tests": "Of 464 species that were searched again with twice the starts, 13 came out over 14 kJ/mol lower with outer waters, which is 2.5 powers of ten in a constant, and 13 as much higher. The largest fall was 25 kJ/mol. Of 925 searches of outer waters on ions that had several, 1 ended over 25 kJ/mol above their middle one, or the lower of two. Such a stray is left out, but wouldn't be noticed in a complex with a ligand, which nearly always has only one. In 189 reactions with no outer waters, ωB97M-V/def2-QZVPPD was 2.9 kJ/mol from the main method on average (4.2% of their free energies' mean size). In 189 reactions with no outer waters, ωB97M-V by Psi4 was 0.9 kJ/mol from the main method on average (1.3% of their free energies' mean size).", "runs": "The runs below include those on rival forms, whose warnings needn't apply to the forms that are used."}, "results": [{"model": "with 12 outer waters", "equation": "[ScF₂(H₂O)₄]⁺ + F⁻ ⇌ [ScF₃(H₂O)₃] + H₂O", "known_error": "Against 553 binding constants that were measured, or follow from measured constants, ωB97M-V's values with 12 outer waters were 2.5 powers of ten off on average (50% of their mean size), with a mean error of +1.8. The other methods' average misses were: PBE0-D3(BJ) 3.3, r²SCAN-D4 2.9, CCSD(T) 2.5 (on 131). Between like-charged cases that differ only in the ion or the ligand, the 2741 changes were off by 67% of their measured mean size, and 92% of the 1754 of a power of ten or more had the right sign. Within one oxidation state, the 2708 changes were off by 67% of their measured mean size, and 92% of the 1736 of a power of ten or more had the right sign. The check of ωB97M-V, whose marks were 2 powers of ten, 50% and 85%, was missed. For the 270 with a ligand that we class, like this one, as binding by one donor, the mean error was +0.3, with a standard deviation of 1.9. For the 47 with this case's charges, the mean error was +0.0, with a standard deviation of 2.1. For the 7 with this ion, the mean error was +0.7, with a standard deviation of 2.4. For the 44 with this ligand, the mean error was +0.1, with a standard deviation of 1.5.", "scatter": "Independent searches of one solute's outer waters scatter by about 6 kJ/mol, which here is a standard deviation of about 1.5 in the value.", "log₁₀ K of binding": {"ωB97M-V": 1.4, "PBE0-D3(BJ)": 0.7, "r²SCAN-D4": 1.2, "CCSD(T)": 2.8}, "agreement": "The 4 methods agree in sign, and span 2.1, or 150% of ωB97M-V's value. They share the structures and the model of the water, whose errors aren't in that spread."}, {"model": "with no outer waters", "equation": "[ScF₂(H₂O)₄]⁺ + F⁻ ⇌ [ScF₃(H₂O)₃] + H₂O", "known_error": "Against 553 binding constants that were measured, or follow from measured constants, ωB97M-V's values with no outer waters were 9.3 powers of ten off on average (185% of their mean size), with a mean error of +9.3. The other methods' average misses were: PBE0-D3(BJ) 10.0, r²SCAN-D4 10.1, LC-ωPBE-D3(BJ) 10.4, CCSD(T) 9.1 (on 188). Between like-charged cases that differ only in the ion or the ligand, the 2741 changes were off by 121% of their measured mean size, and 93% of the 1754 of a power of ten or more had the right sign. Within one oxidation state, the 2708 changes were off by 120% of their measured mean size, and 93% of the 1736 of a power of ten or more had the right sign. The check of ωB97M-V, whose marks were 2 powers of ten, 50% and 85%, was missed. For the 270 with a ligand that we class, like this one, as binding by one donor, the mean error was +6.9, with a standard deviation of 5.1. For the 47 with this case's charges, the mean error was +7.4, with a standard deviation of 4.2. For the 7 with this ion, the mean error was +13.3, with a standard deviation of 3.9. For the 44 with this ligand, the mean error was +14.4, with a standard deviation of 3.7.", "log₁₀ K of binding": {"ωB97M-V": 18.9, "PBE0-D3(BJ)": 19.0, "r²SCAN-D4": 20.3, "LC-ωPBE-D3(BJ)": 18.2, "CCSD(T)": 20.3}, "agreement": "The 5 methods agree in sign, and span 2.1, or 11% of ωB97M-V's value. They share the structures and the model of the water, whose errors aren't in that spread.", "in_another_continuum": {"ωB97M-V in C-PCM": 21.2}}], "free_energy's_parts_kJ_per_mol": {"ωB97M-V energy in a vacuum": -621.4, "ωB97M-V SMD solvation": 512.8, "B3LYP-D4 nuclear motion, with spin and symmetry": 0.6, "total with no outer waters": -108.0, "ωB97M-V change to the model with outer waters": 99.8, "total with 12 outer waters": -8.2}, "species": [{"species": "[ScF₂(H₂O)₄]⁺", "spin": "singlet", "coordination_number": 6, "shape": "octahedral", "opposite_each_other": ["F and H₂O", "F and H₂O", "H₂O and H₂O"], "bonds_to_the_centre": [{"donor": "F", "B3LYP-D4_lengths_Å": [1.913, 1.914], "ωB97M-V_bond_orders": [0.68, 0.67]}, {"donor": "H₂O", "B3LYP-D4_lengths_Å": [2.187, 2.189, 2.218, 2.24], "ωB97M-V_bond_orders": [0.34, 0.34, 0.3, 0.28]}], "ωB97M-V_charges_e": {"Sc": 1.5, "F, on average": -0.61, "H₂O, on average": 0.18}, "most_positive_proton": {"on": "O", "ωB97M-V_charge_e": 0.444, "B3LYP-D4_bond_length_Å": 0.971}, "ωB97M-V_levels_eV": {"highest filled": -12.499, "lowest empty": 0.419}, "ωB97M-V_dipole_D": 16.71, "ωB97M-V_SMD_solvation_energy_kJ_per_mol": -427.5, "CCSD_T1_diagnostic": 0.0148, "B3LYP-D4_zero_point_energy_kJ_per_mol": 261.1, "symmetry_number": 2, "searched": {"relaxations by the learned potential": 264, "constitutions ranked by DFT": 17, "forms that DFT began to relax": 6}, "other_forms": [{"form": "[ScF₂(H₂O)₅]⁺", "spin": "singlet", "shape": "pentagonal bipyramidal", "donors": {"F": 2, "H₂O": 5}, "free_energy_above_it_with_no_outer_waters_kJ_per_mol": {"ωB97M-V": 18.1, "PBE0-D3(BJ)": 23.8, "r²SCAN-D4": 14.8, "LC-ωPBE-D3(BJ)": 26.1}}, {"form": "[ScF₂(H₂O)₆]⁺", "spin": "singlet", "shape": "dodecahedral", "donors": {"F": 2, "H₂O": 6}, "free_energy_above_it_with_no_outer_waters_kJ_per_mol": {"ωB97M-V": 31.0, "PBE0-D3(BJ)": 42.8, "r²SCAN-D4": 26.6, "LC-ωPBE-D3(BJ)": 47.0}}], "forms_compared_with_outer_waters": {"about": "Each is from its own search, and as DFT left it. Their free energies are by ωB97M-V and the learned potential's vibrations, and are unsure by about 10 kJ/mol. ", "forms": [{"form": "[ScF₂(H₂O)₄]⁺", "spin": "singlet", "shape": "octahedral", "donors": {"F": 2, "H₂O": 4}, "free_energy_kJ_per_mol": 0}, {"form": "[ScF₂(H₂O)₆]⁺", "spin": "singlet", "shape": "dodecahedral", "donors": {"F": 2, "H₂O": 6}, "free_energy_kJ_per_mol": 36}]}, "its_clusters_with_outer_waters": [{"hydrogen_bonds_given_to_the_outer_waters": 8, "hydrogen_bonds_taken_from_them": 4, "ωB97M-V_charge_on_them_e": 0.49, "B3LYP-D4_bonds_to_the_centre_Å": {"F": [1.959, 1.976], "H₂O": [2.145, 2.152, 2.174, 2.236]}, "ωB97M-V_chemical_potential_less_that_with_no_outer_waters_kJ_per_mol": -36.4}]}, {"species": "F⁻", "spin": "singlet", "ωB97M-V_most_negative_donor's_charge_e": -1.0, "ωB97M-V_levels_eV": {"highest filled": -10.196, "lowest empty": 3.901}, "ωB97M-V_dipole_D": 0.0, "ωB97M-V_SMD_solvation_energy_kJ_per_mol": -358.7, "CCSD_T1_diagnostic": 0.0207, "B3LYP-D4_zero_point_energy_kJ_per_mol": 0.0, "symmetry_number": 1, "its_clusters_with_outer_waters": [{"hydrogen_bonds_given_to_the_outer_waters": 0, "hydrogen_bonds_taken_from_them": 5, "ωB97M-V_charge_on_them_e": -0.36, "ωB97M-V_chemical_potential_less_that_with_no_outer_waters_kJ_per_mol": -73.5}, {"hydrogen_bonds_given_to_the_outer_waters": 0, "hydrogen_bonds_taken_from_them": 4, "ωB97M-V_charge_on_them_e": -0.35, "ωB97M-V_chemical_potential_less_that_with_no_outer_waters_kJ_per_mol": -68.4}, {"hydrogen_bonds_given_to_the_outer_waters": 0, "hydrogen_bonds_taken_from_them": 4, "ωB97M-V_charge_on_them_e": -0.33, "ωB97M-V_chemical_potential_less_that_with_no_outer_waters_kJ_per_mol": -70.5}]}, {"species": "[ScF₃(H₂O)₃]", "spin": "singlet", "coordination_number": 6, "shape": "octahedral", "opposite_each_other": ["F and H₂O", "F and H₂O", "F and H₂O"], "bonds_to_the_centre": [{"donor": "F", "B3LYP-D4_lengths_Å": [1.937, 1.938, 1.939], "ωB97M-V_bond_orders": [0.62, 0.62, 0.62]}, {"donor": "H₂O", "B3LYP-D4_lengths_Å": [2.265, 2.267, 2.268], "ωB97M-V_bond_orders": [0.27, 0.27, 0.27]}], "ωB97M-V_charges_e": {"Sc": 1.46, "F, on average": -0.64, "H₂O, on average": 0.15}, "most_positive_proton": {"on": "O", "ωB97M-V_charge_e": 0.436, "B3LYP-D4_bond_length_Å": 0.971}, "ωB97M-V_levels_eV": {"highest filled": -12.208, "lowest empty": 0.544}, "ωB97M-V_dipole_D": 18.5, "ωB97M-V_SMD_solvation_energy_kJ_per_mol": -242.6, "CCSD_T1_diagnostic": 0.0154, "B3LYP-D4_zero_point_energy_kJ_per_mol": 201.5, "symmetry_number": 3, "searched": {"relaxations by the learned potential": 352, "constitutions ranked by DFT": 18, "forms that DFT began to relax": 9}, "other_forms": [{"form": "[ScF₃(H₂O)₄]", "spin": "singlet", "shape": "pentagonal bipyramidal", "donors": {"F": 3, "H₂O": 4}, "free_energy_above_it_with_no_outer_waters_kJ_per_mol": {"ωB97M-V": 25.7, "PBE0-D3(BJ)": 31.9, "r²SCAN-D4": 23.0, "LC-ωPBE-D3(BJ)": 34.3}}, {"form": "[ScF₃(H₂O)₂]", "spin": "singlet", "shape": "trigonal bipyramidal", "donors": {"F": 3, "H₂O": 2}, "free_energy_above_it_with_no_outer_waters_kJ_per_mol": {"ωB97M-V": 18.6, "PBE0-D3(BJ)": 12.5, "r²SCAN-D4": 18.3, "LC-ωPBE-D3(BJ)": 13.0}}], "B3LYP-D4_harmonic_wavenumbers_cm⁻¹": "91i 53i 82 93 98 136 144 147 159 161 168 177 245 253 260 288 293 343 466 475 482 516 519 536 1572 1572 1573 3758 3758 3760 3834 3835 3835", "B3LYP-D4_atoms_Å": "Sc 0.000 0.000 0.000; F 0.694 -1.574 -0.894; F -0.831 0.897 -1.503; F -1.578 -0.765 0.823; O 2.023 0.915 -0.459; O -0.269 1.967 1.090; O 1.059 -0.531 1.934; H 2.335 1.680 0.052; H 0.259 2.164 1.880; H 0.558 -0.607 2.761; H 1.891 -0.088 2.165; H -0.322 2.798 0.590; H 2.792 0.334 -0.569", "forms_compared_with_outer_waters": {"about": "Each is from its own search, and as DFT left it. Their free energies are by ωB97M-V and the learned potential's vibrations, and are unsure by about 10 kJ/mol. ", "forms": [{"form": "[ScF₃(H₂O)₃]", "spin": "singlet", "shape": "octahedral", "donors": {"F": 3, "H₂O": 3}, "free_energy_kJ_per_mol": 0}, {"form": "[ScF₃(H₂O)₄]", "spin": "singlet", "shape": "capped trigonal prismatic", "donors": {"F": 3, "H₂O": 4}, "free_energy_kJ_per_mol": 46}]}, "its_clusters_with_outer_waters": [{"hydrogen_bonds_given_to_the_outer_waters": 6, "hydrogen_bonds_taken_from_them": 5, "ωB97M-V_charge_on_them_e": 0.21, "B3LYP-D4_bonds_to_the_centre_Å": {"F": [1.963, 1.965, 1.971], "H₂O": [2.188, 2.239, 2.256]}, "ωB97M-V_chemical_potential_less_that_with_no_outer_waters_kJ_per_mol": -16.5}], "the_first_cluster's_B3LYP-D4_atoms_Å": "Sc 0.000 0.000 0.000; F 0.687 -1.665 -0.784; F -0.997 0.582 -1.588; F -1.556 -0.759 0.943; O 1.848 0.936 -0.706; O -0.332 2.046 0.892; O 1.076 -0.403 1.922; H 2.007 1.908 -0.668; H 0.458 2.359 1.405; H 0.467 -0.307 2.699; H 1.925 0.064 2.129; H -0.480 2.759 0.220; H 2.717 0.512 -0.487; O 3.485 0.786 2.255; H 3.901 0.482 1.410; H 4.063 0.488 2.974; O 4.955 0.912 -2.565; H 5.636 1.598 -2.499; H 4.156 1.378 -2.911; O 3.155 -2.661 -0.365; H 3.021 -2.873 0.586; H 2.265 -2.337 -0.634; O 0.080 2.396 -3.251; H -0.288 1.636 -2.747; H -0.082 3.143 -2.638; O 2.305 3.634 -0.437; H 3.140 4.039 -0.713; H 2.313 3.598 0.549; O -1.069 -0.350 3.586; H -1.357 0.589 3.640; H -1.447 -0.640 2.727; O 2.797 2.262 -3.646; H 1.820 2.269 -3.477; H 2.887 2.337 -4.607; O 2.306 -2.942 2.290; H 1.822 -2.091 2.205; H 2.946 -2.791 3.002; O 4.256 -0.177 -0.158; H 3.975 -1.119 -0.293; H 4.614 0.159 -1.017; O -0.306 4.042 -0.999; H -0.685 4.919 -0.836; H 0.665 4.126 -0.842; O 1.898 2.989 2.155; H 2.542 2.257 2.313; H 1.867 3.516 2.967; O -1.935 2.281 3.200; H -1.451 2.277 2.344; H -1.530 3.000 3.709"}], "run_times": ["a search by a learned potential (OrbMol-v2, with a cheap continuum), with single points by B3LYP-D4 in C-PCM water in PySCF, 3 runs (3 to 21 atoms): 18 to 247 s each on 8 vCPUs (AMD EPYC).", "relaxation of the likeliest forms by B3LYP-D4 in C-PCM water, in PySCF, 3 runs (13 to 21 atoms): 102 to 532 s each on 8 vCPUs (AMD EPYC).", "a search by a learned potential (OrbMol-v2, with a cheap continuum), with single points and forces by B3LYP-D4 in C-PCM water in PySCF, 2 runs (19 to 21 atoms): 198 to 272 s each on 8 vCPUs (AMD EPYC, Intel Xeon).", "relaxation of the likeliest forms by B3LYP-D4 in C-PCM water, in PySCF (3 atoms): 17 s on 4 vCPUs (AMD EPYC).", "vibrations by B3LYP-D4 in C-PCM water, in PySCF, 2 runs (3 to 10 atoms): 5 to 166 s each on 4 vCPUs (AMD EPYC, Intel Xeon).", "def2-TZVPD single points in PySCF, in four functionals in SMD water, and in ωB97M-V also in C-PCM and a vacuum, 9 runs (1 to 21 atoms): 8 to 577 s each on 4 vCPUs (AMD EPYC, Intel Xeon).", "vibrations by B3LYP-D4 in C-PCM water, in PySCF, 5 runs (13 to 21 atoms): 106 to 400 s each on 16 vCPUs (AMD EPYC, Intel Xeon).", "a search of outer waters by a learned potential (OrbMol-v2, with a cheap continuum), 7 runs (37 to 57 atoms): 409 to 1,092 s each on 32 vCPUs (AMD EPYC, Intel Xeon).", "relaxation with outer waters by B3LYP-D4 in C-PCM water, in PySCF, 7 runs (37 to 57 atoms): 219 to 1,020 s each on 16 vCPUs (AMD EPYC, Intel Xeon).", "def2-TZVPD single points in PySCF, in three functionals in SMD water, 2 runs (49 to 51 atoms): 794 to 990 s each on 16 vCPUs (AMD EPYC, Intel Xeon).", "def2-TZVPD single points in PySCF, in three functionals in SMD water, 2 runs (55 to 57 atoms): 575 to 765 s each on 32 vCPUs (AMD EPYC, Intel Xeon).", "vibrations with outer waters by B3LYP-D4 in C-PCM water, in PySCF, 7 runs (37 to 51 atoms): 590 to 1,972 s each on 32 vCPUs (AMD EPYC, Intel Xeon).", "single point by B3LYP-D4 in C-PCM water, in PySCF (1 atoms): 10 s on 4 vCPUs (AMD EPYC).", "def2-TZVPD single points in PySCF, in three functionals in SMD water, 3 runs (37 atoms): 510 to 528 s each on 8 vCPUs (AMD EPYC).", "a search for forms with more bound waters by a learned potential (OrbMol-v2, with a cheap continuum), with single points by B3LYP-D4 in C-PCM water in PySCF (19 atoms): 53 s on 8 vCPUs (Intel Xeon)."]}